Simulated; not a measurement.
{"material": "amorphous SiO₂/largely crystalline HfO₂ with an oxide layer of 50% La and 50% Lu, at 10.9×10¹⁴ cations/cm²", "family": "thinner and thicker dipole layers between amorphous silica and largely crystalline hafnia", "design": {"dopant": "La", "codopant": "Lu", "share": 50, "cations": 12}, "added_cations_1e14_per_cm2": {"La": 5.44, "Lu": 5.44}, "method": "Learned potentials made this structure. NEP89 quenched the two films, and PET-MAD relaxed them, and then, with every mass set to 25 u, melted the middle of the stack at 5000 K, held it at 3200 K for 4.5 ps, cooled it to 1400 K in 9 ps and then to 100 K, and relaxed it. r²SCAN at 500 eV (PAW, Γ point, dipole correction) then relaxed it for up to 12 steps, towards 0.12 eV/Å. Atoms tagged 0 stayed where the potentials put them, and those tagged 2 moved as one body. The undoped stacks' and crystalline oxides' values were calculated beforehand in the DFT code, with the same PAW files. A threshold shift is the vacuum step of a blank, which is the same stack with a layer of HfO₂, less this stack's. The blank's layer has as many cations as this one. What HSE06 adds to the blank is taken from a blank with eight. No cell was tested for whether bonds still join the silica to the hafnia.", "check_against_measurements": "At this dose the method failed its check. With La, Al and Y, mean shifts from the blank were 0.37 V off, where predicting no shift gives 0.29, though the three came out in the measured order. From the stack with no layer, which wasn't the check's zero, they were 0.20 V off. The measured values were interpolated or scaled from other doses, and the other elements and quantities are unchecked at this one. Measured with La alone, in other stacks: −55 mV for each 10¹⁴/cm² (Suarez-Segovia et al., IEEE Electron Device Letters), and −0.35 V from a cap of unknown dose (Sato et al., VLSI Symposium 2008). No measured shift was compared for Lu.", "limits": "There is no silicon channel, gate metal or fixed charge, and the layer was put at the interface by hand. The potentials have no explicit long-range electrostatics. PET-MAD's energies favour large dipoles more than r²SCAN's do, so it probably exaggerates differences between layers. The slab's free faces can set its gap. The melt's height is fixed by an assumed volume for each oxide, which the added thickness mostly repeats.", "note": "This is one small glass. Its step scatters from glass to glass by 0.6 to 1.2 V, depending on the layer, so only the mean of many is a prediction. A state's shares are as the DFT code divides it among the atoms, and another division would give other shares.", "zero_of_the_shifts": "The blank only adds HfO₂ to HfO₂, which should shift nothing, yet its vacuum step lies 0.41 ± 0.05 V from that of the stack with no layer, for an unknown cause. So the zero of these shifts is unsure by about that much, and those from the blank were mostly more negative than the measured ones.", "threshold_shift_of_all_cells_V": {"mean": -0.626, "standard_error": 0.07, "cells": 127, "mean_from_the_stack_with_no_layer": -0.213}, "r2SCAN": {"vacuum_step_hafnia_less_silica_eV": -0.989, "slab_gap_eV": 3.981, "highest_filled_state_shares": {"O": 0.96, "Si": 0.0, "Hf": 0.04, "La": 0.0, "Lu": 0.0}, "lowest_empty_state_shares": {"O": 0.52, "Si": 0.02, "Hf": 0.18, "La": 0.21, "Lu": 0.07}, "threshold_shift_V": -0.805, "largest_force_left_eV_per_angstrom": 0.07, "dopants": {"La": {"effective_coordination_number": 5.35, "oxygen_bond_angstrom": 2.455, "share_of_its_oxygens_on_Si": 0.45, "share_of_its_oxygens_on_Hf": 0.48}, "Lu": {"effective_coordination_number": 5.64, "oxygen_bond_angstrom": 2.248, "share_of_its_oxygens_on_Si": 0.62, "share_of_its_oxygens_on_Hf": 0.38}}, "Si_O_Si_bridges": 36, "oxygens_on_one_Si": 24, "O_O_bonds": 0}, "structure_from_the_learned_potentials": {"cell_angstrom": [10.5, 10.5, 31.0], "elements": "O O O O O O O O O O Si O O Si O Si O Si Si Si O O Si O Si Si O O O O O O O O O Si Si Si Si O O O O Si Si Si Si O O O O O O Si O Si Si Si O Si Si O O O Si O O O O O O O O O Hf O O Hf O O O O Hf Hf O Hf Hf O O O O O O O Hf Hf Hf O O O Hf O O O O Hf O O O O O Hf Hf O O O O Hf O O O Hf Hf O O Hf Hf O O O Hf O Hf O O Hf Hf O Hf O Hf O O O La O Lu Lu La O Lu O O Lu O La O O O La O O O O O La La O O O O Lu Lu O", "tags": "111111010110011001101100110001111110100000001100101011010100010101000000212212122222111121121111122112211112221212222211212122112222211111212211111111111111111111111111111111", "positions_angstrom": [[4.596, 7.929, 13.074], [6.932, 9.642, 17.248], [0.315, 2.717, 11.322], [2.063, 0.755, 10.608], [2.465, 6.328, 12.503], [3.164, 5.681, 17.806], [4.453, 9.65, 6.907], [4.262, 1.846, 14.21], [8.537, 1.467, 6.459], [8.113, 7.168, 10.21], [7.417, 8.511, 10.715], [7.376, 3.233, 5.146], [0.946, 4.693, 7.148], [9.559, 5.539, 13.109], [5.697, 0.376, 10.83], [6.876, 3.673, 9.069], [5.668, 2.308, 6.671], [5.442, 1.273, 15.138], [1.739, 2.339, 10.562], [7.638, 4.477, 6.187], [7.604, 4.611, 10.165], [7.005, 2.118, 9.48], [7.037, 1.801, 5.931], [3.736, 7.984, 8.966], [2.219, 5.562, 16.445], [9.751, 10.067, 9.702], [4.227, 7.091, 6.56], [0.634, 2.072, 6.739], [2.06, 8.692, 7.041], [10.177, 10.003, 11.299], [5.186, 1.619, 16.735], [4.503, 6.297, 10.867], [9.185, 1.852, 13.304], [2.942, 2.969, 11.509], [4.921, 5.442, 13.292], [10.15, 5.696, 7.171], [4.052, 6.528, 12.42], [1.544, 3.213, 7.477], [5.978, 0.838, 9.318], [6.539, 0.26, 5.554], [0.088, 8.867, 8.873], [5.784, 6.479, 8.536], [7.687, 3.846, 7.685], [4.573, 2.698, 7.796], [6.601, 9.067, 15.768], [4.972, 7.252, 9.685], [0.469, 8.68, 7.291], [9.09, 5.178, 6.046], [5.875, 8.408, 10.31], [5.279, 3.87, 8.711], [5.459, 10.074, 15.076], [10.352, 9.984, 6.515], [7.526, 8.555, 12.337], [0.027, 2.625, 12.897], [9.738, 0.863, 8.646], [6.233, 2.107, 17.973], [5.798, 6.813, 6.929], [8.783, 5.733, 10.104], [4.536, 1.378, 8.752], [9.944, 0.983, 7.045], [3.575, 8.362, 7.377], [7.939, 8.836, 14.915], [6.461, 5.6, 6.1], [9.709, 5.63, 11.457], [6.073, 9.755, 6.77], [8.037, 5.447, 13.632], [9.519, 5.755, 8.664], [6.605, 8.215, 6.618], [3.15, 3.108, 7.136], [6.627, 10.364, 8.186], [1.504, 2.949, 9.064], [10.481, 7.232, 6.774], [4.68, 1.374, 24.037], [7.768, 2.09, 17.464], [1.178, 8.095, 25.427], [1.175, 9.348, 23.844], [8.54, 0.356, 19.277], [6.426, 5.51, 24.326], [4.703, 6.216, 20.328], [1.18, 6.623, 24.039], [6.426, 4.135, 25.797], [8.174, 9.35, 23.844], [9.927, 5.512, 24.326], [4.679, 2.843, 25.428], [3.01, 0.404, 22.231], [2.775, 6.288, 19.629], [5.216, 9.58, 18.557], [2.16, 8.127, 19.35], [8.177, 6.626, 24.036], [8.172, 9.717, 9.971], [0.638, 0.211, 19.421], [1.18, 4.097, 23.847], [3.108, 1.113, 19.787], [6.422, 0.141, 22.086], [4.633, 0.908, 21.15], [1.193, 4.455, 21.588], [9.832, 5.076, 18.228], [2.929, 1.695, 25.854], [2.927, 4.136, 25.805], [10.325, 9.506, 14.103], [1.68, 9.543, 18.009], [9.923, 1.697, 25.854], [2.929, 6.947, 25.854], [6.465, 5.365, 22.131], [3.728, 9.329, 17.334], [9.865, 1.269, 17.948], [2.829, 5.526, 22.232], [6.427, 9.387, 25.802], [8.178, 1.378, 24.028], [4.678, 6.625, 24.035], [5.225, 2.774, 21.326], [9.925, 0.261, 24.327], [8.346, 8.823, 18.724], [6.426, 6.944, 25.853], [9.927, 6.946, 25.852], [4.683, 9.35, 23.842], [4.674, 4.098, 23.846], [2.927, 0.261, 24.326], [8.868, 7.069, 17.868], [0.899, 2.606, 21.192], [1.176, 1.373, 24.044], [4.571, 4.566, 21.614], [4.679, 8.094, 25.426], [8.226, 2.414, 21.209], [2.928, 9.388, 25.795], [8.177, 2.845, 25.423], [8.154, 4.282, 21.6], [9.876, 5.129, 22.158], [8.177, 4.102, 23.841], [6.432, 1.694, 25.851], [8.177, 8.095, 25.428], [9.926, 4.138, 25.798], [6.43, 0.258, 24.326], [4.724, 9.401, 20.442], [6.388, 7.95, 18.968], [1.318, 0.747, 21.201], [8.287, 0.423, 21.282], [9.822, 1.422, 15.947], [1.177, 2.846, 25.431], [0.841, 5.523, 19.837], [2.928, 5.508, 24.331], [9.922, 9.388, 25.799], [10.059, 0.249, 22.135], [8.143, 8.806, 20.725], [6.602, 5.675, 18.108], [1.521, 8.805, 16.102], [1.128, 0.429, 15.066], [6.57, 6.977, 13.687], [1.077, 8.357, 12.416], [2.845, 6.445, 15.27], [3.574, 8.443, 15.171], [6.914, 1.681, 14.675], [5.822, 7.624, 15.715], [8.652, 10.269, 13.171], [2.542, 9.696, 13.698], [6.118, 8.043, 21.62], [1.62, 0.942, 17.159], [5.609, 3.556, 18.343], [8.286, 5.005, 19.681], [3.819, 0.642, 12.032], [0.675, 6.004, 16.841], [9.991, 9.464, 17.516], [8.433, 4.643, 16.821], [0.045, 3.157, 18.285], [10.282, 6.824, 13.8], [2.964, 3.984, 13.685], [2.809, 2.807, 18.23], [3.008, 4.143, 20.239], [10.346, 4.151, 13.566], [1.339, 2.056, 13.678], [2.342, 3.986, 16.058], [10.081, 7.9, 15.822], [8.47, 2.908, 15.39], [5.815, 0.978, 19.13]]}, "structure_after_r2SCAN": {"cell_angstrom": [10.5, 10.5, 31.0], "elements": "O O O O O O O O O O Si O O Si O Si O Si Si Si O O Si O Si Si O O O O O O O O O Si Si Si Si O O O O Si Si Si Si O O O O O O Si O Si Si Si O Si Si O O O Si O O O O O O O O O Hf O O Hf O O O O Hf Hf O Hf Hf O O O O O O O Hf Hf Hf O O O Hf O O O O Hf O O O O O Hf Hf O O O O Hf O O O Hf Hf O O Hf Hf O O O Hf O Hf O O Hf Hf O Hf O Hf O O O La O Lu Lu La O Lu O O Lu O La O O O La O O O O O La La O O O O Lu Lu O", "tags": "111111010110011001101100110001111110100000001100101011010100010101000000212212122222111121121111122112211112221212222211212122112222211111212211111111111111111111111111111111", "positions_angstrom": [[4.625, 7.901, 12.991], [6.933, 9.682, 17.041], [0.308, 2.76, 11.225], [1.996, 0.705, 10.521], [2.458, 6.342, 12.356], [3.109, 5.791, 17.573], [4.453, 9.65, 6.907], [4.301, 1.753, 14.008], [8.537, 1.467, 6.459], [8.056, 7.112, 10.25], [7.401, 8.508, 10.657], [7.376, 3.233, 5.146], [0.946, 4.693, 7.148], [9.551, 5.511, 13.028], [5.76, 0.359, 10.828], [6.876, 3.673, 9.069], [5.668, 2.308, 6.671], [5.47, 1.136, 14.916], [1.723, 2.297, 10.518], [7.638, 4.477, 6.187], [7.615, 4.581, 10.174], [7.004, 2.115, 9.461], [7.037, 1.801, 5.931], [3.736, 7.984, 8.966], [2.181, 5.587, 16.225], [9.738, 10.07, 9.676], [4.227, 7.091, 6.56], [0.634, 2.072, 6.739], [2.06, 8.692, 7.041], [10.094, 10.064, 11.273], [5.216, 1.547, 16.484], [4.554, 6.252, 10.831], [9.119, 1.944, 13.115], [2.96, 2.887, 11.424], [4.909, 5.411, 13.233], [10.15, 5.696, 7.171], [4.049, 6.509, 12.36], [1.544, 3.213, 7.477], [5.978, 0.838, 9.318], [6.539, 0.26, 5.554], [0.088, 8.867, 8.873], [5.784, 6.479, 8.536], [7.687, 3.846, 7.685], [4.573, 2.698, 7.796], [6.571, 8.972, 15.639], [4.972, 7.242, 9.671], [0.469, 8.68, 7.291], [9.09, 5.178, 6.046], [5.855, 8.424, 10.265], [5.279, 3.87, 8.711], [5.426, 9.943, 14.894], [10.352, 9.984, 6.515], [7.506, 8.604, 12.268], [0.01, 2.651, 12.788], [9.738, 0.863, 8.646], [6.207, 2.142, 17.707], [5.798, 6.813, 6.929], [8.777, 5.71, 10.09], [4.536, 1.378, 8.752], [9.944, 0.983, 7.045], [3.575, 8.362, 7.377], [7.888, 8.686, 14.78], [6.461, 5.6, 6.1], [9.762, 5.615, 11.391], [6.073, 9.755, 6.77], [8.013, 5.365, 13.487], [9.519, 5.755, 8.664], [6.605, 8.215, 6.618], [3.15, 3.108, 7.136], [6.627, 10.364, 8.186], [1.504, 2.949, 9.064], [10.481, 7.232, 6.774], [4.673, 1.439, 23.692], [7.74, 2.124, 17.195], [1.171, 8.16, 25.082], [1.168, 9.414, 23.499], [8.485, 0.392, 19.013], [6.419, 5.576, 23.981], [4.684, 6.265, 19.998], [1.173, 6.689, 23.694], [6.419, 4.201, 25.452], [8.167, 9.416, 23.499], [9.92, 5.578, 23.982], [4.672, 2.909, 25.083], [3.007, 0.505, 21.919], [2.712, 6.373, 19.4], [5.207, 9.647, 18.333], [2.064, 8.205, 19.184], [8.17, 6.692, 23.692], [8.18, 9.636, 9.845], [0.578, 0.298, 19.148], [1.174, 4.163, 23.502], [3.114, 1.014, 19.433], [6.4, 0.227, 21.784], [4.635, 0.964, 20.858], [1.18, 4.475, 21.265], [9.77, 5.084, 17.942], [2.922, 1.761, 25.509], [2.92, 4.202, 25.46], [10.23, 9.509, 13.989], [1.683, 9.611, 17.807], [9.916, 1.762, 25.509], [2.922, 7.013, 25.51], [6.456, 5.441, 21.798], [3.718, 9.313, 17.141], [9.803, 1.292, 17.679], [2.8, 5.61, 21.883], [6.42, 9.453, 25.457], [8.171, 1.444, 23.683], [4.67, 6.691, 23.69], [5.199, 2.846, 20.974], [9.918, 0.326, 23.982], [8.356, 8.853, 18.511], [6.419, 7.01, 25.508], [9.92, 7.012, 25.508], [4.676, 9.415, 23.497], [4.668, 4.164, 23.501], [2.92, 0.327, 23.982], [8.846, 7.12, 17.576], [0.93, 2.622, 20.85], [1.169, 1.439, 23.699], [4.558, 4.634, 21.276], [4.672, 8.16, 25.081], [8.246, 2.48, 20.896], [2.921, 9.453, 25.45], [8.17, 2.91, 25.078], [8.138, 4.347, 21.269], [9.861, 5.176, 21.819], [8.17, 4.168, 23.496], [6.425, 1.759, 25.506], [8.169, 8.161, 25.083], [9.919, 4.204, 25.453], [6.423, 0.324, 23.981], [4.712, 9.439, 20.204], [6.398, 8.016, 18.763], [1.296, 0.756, 20.916], [8.263, 0.488, 21.002], [9.778, 1.43, 15.682], [1.17, 2.912, 25.086], [0.797, 5.545, 19.525], [2.921, 5.574, 23.986], [9.915, 9.454, 25.454], [10.038, 0.317, 21.83], [8.171, 8.855, 20.504], [6.524, 5.753, 17.775], [1.513, 8.793, 15.935], [1.093, 0.397, 14.871], [6.601, 6.97, 13.573], [0.957, 8.322, 12.292], [2.816, 6.434, 15.035], [3.525, 8.422, 15.021], [6.973, 1.426, 14.428], [5.808, 7.52, 15.668], [8.535, 10.354, 13.142], [2.486, 9.638, 13.513], [6.132, 8.076, 21.336], [1.612, 0.975, 16.898], [5.565, 3.596, 17.988], [8.231, 5.064, 19.366], [3.787, 0.539, 11.902], [0.627, 6.002, 16.577], [9.976, 9.526, 17.286], [8.365, 4.68, 16.538], [-0.012, 3.182, 17.998], [10.218, 6.816, 13.707], [2.994, 3.94, 13.54], [2.729, 2.825, 17.997], [2.977, 4.188, 19.95], [10.371, 4.157, 13.505], [1.312, 2.038, 13.534], [2.332, 4.003, 15.872], [10.036, 7.902, 15.686], [8.405, 2.908, 15.136], [5.82, 1.047, 18.895]]}, "run_times": ["melt and quench of 2 cells with the learned potential PET-MAD, 64 runs (174 atoms): 2,757 to 5,370 s each on 4 vCPUs (AMD EPYC, Intel Xeon).", "r²SCAN relaxation, 128 runs (174 atoms): 119 to 1,285 s each on 16 vCPUs (AMD EPYC, Intel Xeon).", "HSE06 single point, 3 runs (174 atoms): 583 to 1,109 s each on 16 vCPUs (AMD EPYC, Intel Xeon)."]}